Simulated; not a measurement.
{"formula": "NiPdGe2", "space_group": "Pmn2_1", "property": "Bader charges", "method": {"name": "r²SCAN, with Bader's analysis of the density", "program": "our DFT code", "known_error": "In our tests on over 100 crystals, our DFT code's and VASP's mean charges of an element differed by 0.01 e in the median, and by about 0.3 e at most, in perchlorates, where our DFT code's match a calculation with all the electrons."}, "notes": ["A Bader charge is not an oxidation state: in a salt it's usually smaller, and in an alloy it also counts how the atoms share the space.", "Our own script averages the atoms' charges, and gives any maximum of the density on a bond between two like atoms of a non-metal or metalloid to those atoms.", "Electrons between the atoms, as in an electride, count as an atom's unless the density has a maximum there."], "caution": "The crystal's structure or ground state is in some doubt; see the notes after the results.", "values": {"mean_charges_e": {"Ni": -0.07, "Pd": -0.45, "Ge": 0.26}, "mean_basin_volumes_Å3": {"Ni": 12.4, "Pd": 16.6, "Ge": 15.1}}, "structure": {"cell": {"a": 3.504, "b": 5.576, "c": 6.058}, "sites": [["Ni", "2a", 0, 0.249, 0], ["Pd", "2a", 0, 0.7412, 0.1171], ["Ge", "2a", 0, 0.0559, 0.388], ["Ge", "2a", 0, 0.5726, 0.7218]], "relaxed_in": "r²SCAN", "starting_structure": "a calculated one from the Open Quantum Materials Database"}, "ground_state": {"method": "r²SCAN", "program": "our DFT code", "energy_above_hull_meV_per_atom": 45, "magnetic_order": "none"}, "notes_on_the_results": {"notes": ["The remaining notes are on the crystal's structure and ground state.", "Another structure of this formula, one from the Materials Project in space group Pmc2_1, lies 31 meV per atom below the crystal."]}, "run_times": {"this_property": ["Our DFT code, r²SCAN single point with Bader charges (8 atoms, 672 k-points): 93 s on 4 vCPUs (Intel Xeon)."]}}